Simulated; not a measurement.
{"material": "amorphous ScTaO₄ on GaN", "family": "amorphous insulators on GaN and silicon carbide", "design": {"channel": "GaN", "host": "Sc", "guest": "Ta", "share": 0.5, "nitrogen": 0}, "what": "one periodic stack of amorphous ScTaO₄ and GaN(0001), with two interfaces", "formula": "Ga120Sc18Ta18H18N120O81", "method": "Quenched from the melt with the learned potential PET-MAD, and partly relaxed in r²SCAN with the channel's inner planes held. The barriers use this stack's line-up, HSE06 edges for the channel, and dielectric-dependent PBE0 edges for the vibrating glass. The channel is two mirrored halves, whose backs are capped with hydrogen and face each other across a gap.", "check_against_measurements": {"summary": "Barriers for holes were compared with 18 photoemission values from three groups, mostly of simple oxides on GaN. A change of insulator within one group's values was 0.63 eV off, against 1.03 eV for predicting no change, but among the metal oxides alone it was hardly better than predicting no change. Barriers for electrons failed the same check (1.6 eV off, no better than no change), and oxynitrides, the interface's own dipole and the other properties are unchecked.", "properties": {"barrier for holes": {"bar": "missed, with an error in a change of 0.63 eV, where 0.5 was allowed and predicting no change gives 1.03", "least_change_taken_as_resolved": "0.65 eV"}}, "failed": {"barrier for electrons": "an error in a change of 1.63 eV, against a bar of 0.50 and 1.60 for predicting no change"}}, "known_limit": "Against 12 measured cases on GaN and SiC, ten of this method's conduction edges were within about 0.8 eV, as often high as low. MgO's was about 3 eV too low, and that of an oxide of Al and Ti 1.5 eV too high. So a change in the barrier for electrons between insulators was no better than predicting none.", "caveats": ["By our own rule, a cell is partly crystallised if its cations' strongest Bragg peak is over half a perfect crystal's. Glassy ones have 0.15 to 0.4 of it, and some lie between.", "The hybrid's gaps of these glasses can miss those of real films by about 2 eV either way. Silica's is 9.9 eV against a measured 8.9 (Afanas'ev and Stesmans, 2000), and MgO's barriers on GaN are 2.3 eV for holes and 0.1 for electrons, against a measured 1.2 and 2.8 (Supardan and colleagues, 2019)."], "against_photoemission": "This very pair wasn't compared. In the check's Ta₂O₅ on GaN, the insulator's conduction edge over the channel's valence edge is 0.78 eV above one group's measured value, and the barrier for holes is 0.44 eV above one group's measured value. This design may miss by another amount.", "quench_ps": 13.8, "partly_crystallised": false, "strongest_bragg_peak_of_the_cations": 0.231, "barriers_ev": {"electrons": 1.712, "holes": 0.884}, "r2scan_gap_at_one_k_point_ev": 2.364, "largest_force_left_ev_angstrom": 0.115, "structure_from_learned_potential": {"lattice_angstrom": [[9.567, 5.524, 0.0], [-9.567, 5.524, 0.0], [0.0, 0.0, 47.164]], "sites_fractional": [["Ga", 0.0002, 0.4964, 0.5924], ["Ga", 0.1684, 0.8274, 0.5943], ["Ga", 0.9998, 0.9997, 0.5941], ["Ga", 0.1672, 0.3286, 0.5965], ["Ga", 0.329, 0.6601, 0.5953], ["Ga", 0.3315, 0.1586, 0.5949], ["Ga", 0.4965, 0.4968, 0.5956], ["Ga", 0.6652, 0.8285, 0.5931], ["Ga", 0.5022, 0.9996, 0.5922], ["Ga", 0.6705, 0.3407, 0.597], ["Ga", 0.8359, 0.6692, 0.5961], ["Ga", 0.8308, 0.1651, 0.5959], ["N", 0.167, 0.6629, 0.5799], ["N", 0.3331, 0.9949, 0.5804], ["N", 0.1675, 0.1642, 0.5813], ["N", 0.3307, 0.4955, 0.5812], ["N", 0.4974, 0.8275, 0.5811], ["N", 0.4988, 0.33, 0.5829], ["N", 0.6664, 0.662, 0.5819], ["N", 0.8316, 0.9987, 0.5812], ["N", 0.6685, 0.1729, 0.5818], ["N", 0.8348, 0.5032, 0.5814], ["N", 0.0025, 0.8329, 0.582], ["N", 0.9996, 0.3266, 0.582], ["Ga", 0.1674, 0.6666, 0.5392], ["Ga", 0.3328, 0.9994, 0.5394], ["Ga", 0.1671, 0.1669, 0.54], ["Ga", 0.3327, 0.4993, 0.5401], ["Ga", 0.4989, 0.8316, 0.5396], ["Ga", 0.5001, 0.3329, 0.5407], ["Ga", 0.6666, 0.6655, 0.5401], ["Ga", 0.8334, 0.0005, 0.5398], ["Ga", 0.6678, 0.1688, 0.5401], ["Ga", 0.8331, 0.5005, 0.54], ["Ga", 0.0003, 0.8329, 0.5401], ["Ga", 0.0004, 0.3318, 0.5402], ["N", 0.0, 0.5, 0.5263], ["N", 0.1667, 0.8333, 0.5263], ["N", 0.0, 0.0, 0.5263], ["N", 0.1667, 0.3333, 0.5263], ["N", 0.3333, 0.6667, 0.5263], ["N", 0.3333, 0.1667, 0.5263], ["N", 0.5, 0.5, 0.5263], ["N", 0.6667, 0.8333, 0.5263], ["N", 0.5, 0.0, 0.5263], ["N", 0.6667, 0.3333, 0.5263], ["N", 0.8333, 0.6667, 0.5263], ["N", 0.8333, 0.1667, 0.5263], ["Ga", 0.0, 0.5, 0.4848], ["Ga", 0.1667, 0.8333, 0.4848], ["Ga", 0.0, 0.0, 0.4848], ["Ga", 0.1667, 0.3333, 0.4848], ["Ga", 0.3333, 0.6667, 0.4848], ["Ga", 0.3333, 0.1667, 0.4848], ["Ga", 0.5, 0.5, 0.4848], ["Ga", 0.6667, 0.8333, 0.4848], ["Ga", 0.5, 0.0, 0.4848], ["Ga", 0.6667, 0.3333, 0.4848], ["Ga", 0.8333, 0.6667, 0.4848], ["Ga", 0.8333, 0.1667, 0.4848], ["N", 0.1667, 0.6667, 0.4712], ["N", 0.3333, 1.0, 0.4712], ["N", 0.1667, 0.1667, 0.4712], ["N", 0.3333, 0.5, 0.4712], ["N", 0.5, 0.8333, 0.4712], ["N", 0.5, 0.3333, 0.4712], ["N", 0.6667, 0.6667, 0.4712], ["N", 0.8333, 1.0, 0.4712], ["N", 0.6667, 0.1667, 0.4712], ["N", 0.8333, 0.5, 0.4712], ["N", 0.0, 0.8333, 0.4712], ["N", 1.0, 0.3333, 0.4712], ["Ga", 0.1667, 0.6667, 0.4297], ["Ga", 0.3333, 1.0, 0.4297], ["Ga", 0.1667, 0.1667, 0.4297], ["Ga", 0.3333, 0.5, 0.4297], ["Ga", 0.5, 0.8333, 0.4297], ["Ga", 0.5, 0.3333, 0.4297], ["Ga", 0.6667, 0.6667, 0.4297], ["Ga", 0.8333, 1.0, 0.4297], ["Ga", 0.6667, 0.1667, 0.4297], ["Ga", 0.8333, 0.5, 0.4297], ["Ga", 0.0, 0.8333, 0.4297], ["Ga", 1.0, 0.3333, 0.4297], ["N", 0.0, 0.5, 0.4161], ["N", 0.1667, 0.8333, 0.4161], ["N", 0.0, 0.0, 0.4161], ["N", 0.1667, 0.3333, 0.4161], ["N", 0.3333, 0.6667, 0.4161], ["N", 0.3333, 0.1667, 0.4161], ["N", 0.5, 0.5, 0.4161], ["N", 0.6667, 0.8333, 0.4161], ["N", 0.5, 0.0, 0.4161], ["N", 0.6667, 0.3333, 0.4161], ["N", 0.8333, 0.6667, 0.4161], ["N", 0.8333, 0.1667, 0.4161], ["Ga", 0.0, 0.5, 0.3746], ["Ga", 0.1667, 0.8333, 0.3746], ["Ga", 0.0, 0.0, 0.3746], ["Ga", 0.1667, 0.3333, 0.3746], ["Ga", 0.3333, 0.6667, 0.3746], ["Ga", 0.3333, 0.1667, 0.3746], ["Ga", 0.5, 0.5, 0.3746], ["Ga", 0.6667, 0.8333, 0.3746], ["Ga", 0.5, 0.0, 0.3746], ["Ga", 0.6667, 0.3333, 0.3746], ["Ga", 0.8333, 0.6667, 0.3746], ["Ga", 0.8333, 0.1667, 0.3746], ["N", 0.1667, 0.6667, 0.3611], ["N", 0.3333, 1.0, 0.3611], ["N", 0.1667, 0.1667, 0.3611], ["N", 0.3333, 0.5, 0.3611], ["N", 0.5, 0.8333, 0.3611], ["N", 0.5, 0.3333, 0.3611], ["N", 0.6667, 0.6667, 0.3611], ["N", 0.8333, 1.0, 0.3611], ["N", 0.6667, 0.1667, 0.3611], ["N", 0.8333, 0.5, 0.3611], ["N", 0.0, 0.8333, 0.3611], ["N", 1.0, 0.3333, 0.3611], ["H", 0.3333, 1.0, 0.3394], ["H", 0.1667, 0.1667, 0.3394], ["H", 0.3333, 0.5, 0.3394], ["H", 0.5, 0.8333, 0.3394], ["H", 0.6667, 0.6667, 0.3394], ["H", 0.6667, 0.1667, 0.3394], ["H", 0.8333, 0.5, 0.3394], ["H", 0.0, 0.8333, 0.3394], ["H", 1.0, 0.3333, 0.3394], ["Ga", 0.9991, 0.5, 0.0067], ["Ga", 0.1724, 0.8374, 0.9973], ["Ga", 0.0, 0.0025, 0.999], ["Ga", 0.1721, 0.3364, 0.9985], ["Ga", 0.3335, 0.6612, 0.0012], ["Ga", 0.327, 0.1672, 0.998], ["Ga", 0.4998, 0.4975, 0.0018], ["Ga", 0.6662, 0.8318, 0.0016], ["Ga", 0.4972, 0.0027, 0.0006], ["Ga", 0.6666, 0.331, 0.0001], ["Ga", 0.8336, 0.6686, 0.9983], ["Ga", 0.831, 0.162, 0.0009], ["N", 0.1672, 0.6672, 0.0133], ["N", 0.3326, 0.0041, 0.0137], ["N", 0.1636, 0.1682, 0.0137], ["N", 0.3341, 0.4979, 0.0151], ["N", 0.4976, 0.8341, 0.0133], ["N", 0.4991, 0.3289, 0.0132], ["N", 0.6669, 0.6651, 0.0142], ["N", 0.8341, 0.9995, 0.0146], ["N", 0.6669, 0.166, 0.0141], ["N", 0.8319, 0.4995, 0.0139], ["N", 0.0031, 0.835, 0.0115], ["N", 0.0004, 0.332, 0.0125], ["Ga", 0.1685, 0.6691, 0.0555], ["Ga", 0.3331, 0.0011, 0.0546], ["Ga", 0.1666, 0.1666, 0.0546], ["Ga", 0.3333, 0.4993, 0.0557], ["Ga", 0.5002, 0.834, 0.055], ["Ga", 0.499, 0.3316, 0.0547], ["Ga", 0.6669, 0.6664, 0.0552], ["Ga", 0.8342, 0.9998, 0.0554], ["Ga", 0.6664, 0.1664, 0.0552], ["Ga", 0.8314, 0.5001, 0.0557], ["Ga", 0.0009, 0.834, 0.0538], ["Ga", 0.0006, 0.3315, 0.0553], ["N", 0.0, 0.5, 0.0686], ["N", 0.1667, 0.8333, 0.0686], ["N", 0.0, 0.0, 0.0686], ["N", 0.1667, 0.3333, 0.0686], ["N", 0.3333, 0.6667, 0.0686], ["N", 0.3333, 0.1667, 0.0686], ["N", 0.5, 0.5, 0.0686], ["N", 0.6667, 0.8333, 0.0686], ["N", 0.5, 0.0, 0.0686], ["N", 0.6667, 0.3333, 0.0686], ["N", 0.8333, 0.6667, 0.0686], ["N", 0.8333, 0.1667, 0.0686], ["Ga", 0.0, 0.5, 0.1101], ["Ga", 0.1667, 0.8333, 0.1101], ["Ga", 0.0, 0.0, 0.1101], ["Ga", 0.1667, 0.3333, 0.1101], ["Ga", 0.3333, 0.6667, 0.1101], ["Ga", 0.3333, 0.1667, 0.1101], ["Ga", 0.5, 0.5, 0.1101], ["Ga", 0.6667, 0.8333, 0.1101], ["Ga", 0.5, 0.0, 0.1101], ["Ga", 0.6667, 0.3333, 0.1101], ["Ga", 0.8333, 0.6667, 0.1101], ["Ga", 0.8333, 0.1667, 0.1101], ["N", 0.1667, 0.6667, 0.1237], ["N", 0.3333, 1.0, 0.1237], ["N", 0.1667, 0.1667, 0.1237], ["N", 0.3333, 0.5, 0.1237], ["N", 0.5, 0.8333, 0.1237], ["N", 0.5, 0.3333, 0.1237], ["N", 0.6667, 0.6667, 0.1237], ["N", 0.8333, 1.0, 0.1237], ["N", 0.6667, 0.1667, 0.1237], ["N", 0.8333, 0.5, 0.1237], ["N", 0.0, 0.8333, 0.1237], ["N", 1.0, 0.3333, 0.1237], ["Ga", 0.1667, 0.6667, 0.1652], ["Ga", 0.3333, 1.0, 0.1652], ["Ga", 0.1667, 0.1667, 0.1652], ["Ga", 0.3333, 0.5, 0.1652], ["Ga", 0.5, 0.8333, 0.1652], ["Ga", 0.5, 0.3333, 0.1652], ["Ga", 0.6667, 0.6667, 0.1652], ["Ga", 0.8333, 1.0, 0.1652], ["Ga", 0.6667, 0.1667, 0.1652], ["Ga", 0.8333, 0.5, 0.1652], ["Ga", 0.0, 0.8333, 0.1652], ["Ga", 1.0, 0.3333, 0.1652], ["N", 0.0, 0.5, 0.1788], ["N", 0.1667, 0.8333, 0.1788], ["N", 0.0, 0.0, 0.1788], ["N", 0.1667, 0.3333, 0.1788], ["N", 0.3333, 0.6667, 0.1788], ["N", 0.3333, 0.1667, 0.1788], ["N", 0.5, 0.5, 0.1788], ["N", 0.6667, 0.8333, 0.1788], ["N", 0.5, 0.0, 0.1788], ["N", 0.6667, 0.3333, 0.1788], ["N", 0.8333, 0.6667, 0.1788], ["N", 0.8333, 0.1667, 0.1788], ["Ga", 0.0, 0.5, 0.2203], ["Ga", 0.1667, 0.8333, 0.2203], ["Ga", 0.0, 0.0, 0.2203], ["Ga", 0.1667, 0.3333, 0.2203], ["Ga", 0.3333, 0.6667, 0.2203], ["Ga", 0.3333, 0.1667, 0.2203], ["Ga", 0.5, 0.5, 0.2203], ["Ga", 0.6667, 0.8333, 0.2203], ["Ga", 0.5, 0.0, 0.2203], ["Ga", 0.6667, 0.3333, 0.2203], ["Ga", 0.8333, 0.6667, 0.2203], ["Ga", 0.8333, 0.1667, 0.2203], ["N", 0.1667, 0.6667, 0.2338], ["N", 0.3333, 1.0, 0.2338], ["N", 0.1667, 0.1667, 0.2338], ["N", 0.3333, 0.5, 0.2338], ["N", 0.5, 0.8333, 0.2338], ["N", 0.5, 0.3333, 0.2338], ["N", 0.6667, 0.6667, 0.2338], ["N", 0.8333, 1.0, 0.2338], ["N", 0.6667, 0.1667, 0.2338], ["N", 0.8333, 0.5, 0.2338], ["N", 0.0, 0.8333, 0.2338], ["N", 1.0, 0.3333, 0.2338], ["H", 0.3333, 1.0, 0.2555], ["H", 0.1667, 0.1667, 0.2555], ["H", 0.3333, 0.5, 0.2555], ["H", 0.5, 0.8333, 0.2555], ["H", 0.6667, 0.6667, 0.2555], ["H", 0.6667, 0.1667, 0.2555], ["H", 0.8333, 0.5, 0.2555], ["H", 0.0, 0.8333, 0.2555], ["H", 1.0, 0.3333, 0.2555], ["O", 0.9683, 0.2968, 0.8554], ["Ta", 0.1305, 0.629, 0.6571], ["Ta", 0.3825, 0.5222, 0.936], ["O", 0.2678, 0.9312, 0.7907], ["Ta", 0.8847, 0.8702, 0.6634], ["O", 0.5123, 0.992, 0.6311], ["O", 0.2985, 0.0754, 0.7436], ["O", 0.6735, 0.1524, 0.8596], ["O", 0.5209, 0.4887, 0.8231], ["O", 0.0859, 0.8944, 0.8318], ["O", 0.7937, 0.1426, 0.635], ["Sc", 0.2022, 0.0725, 0.8018], ["O", 0.2372, 0.4883, 0.829], ["O", 0.3606, 0.26, 0.7886], ["Ta", 0.8798, 0.1073, 0.783], ["Sc", 0.3751, 0.8202, 0.9396], ["Sc", 0.8546, 0.5399, 0.817], ["O", 0.675, 0.4334, 0.7852], ["O", 0.8809, 0.385, 0.8018], ["Ta", 0.89, 0.8162, 0.7629], ["O", 0.6523, 0.9881, 0.9204], ["O", 0.4909, 0.477, 0.9628], ["O", 0.8074, 0.1434, 0.9615], ["O", 0.7076, 0.4705, 0.8991], ["O", 0.8082, 0.6793, 0.8467], ["Sc", 0.198, 0.1489, 0.6598], ["O", 0.7652, 0.6973, 0.6853], ["O", 0.2206, 0.0907, 0.9025], ["O", 0.7734, 0.8452, 0.9078], ["O", 0.4795, 0.4217, 0.7406], ["O", 0.8977, 0.9855, 0.8511], ["Ta", 0.0445, 0.4034, 0.824], ["O", 0.9155, 0.7179, 0.7925], ["Sc", 0.3884, 0.7521, 0.7025], ["O", 0.198, 0.3591, 0.9602], ["O", 0.1869, 0.803, 0.6332], ["O", 0.3105, 0.3291, 0.6828], ["O", 0.952, 0.1262, 0.9112], ["O", 0.6681, 0.8367, 0.633], ["O", 0.5346, 0.6452, 0.8638], ["Sc", 0.1503, 0.1983, 0.9322], ["O", 0.5, 0.0216, 0.9606], ["Ta", 0.3352, 0.482, 0.6593], ["Sc", 0.3206, 0.0338, 0.9326], ["Sc", 0.3536, 0.9691, 0.6564], ["O", 0.5247, 0.7345, 0.7304], ["O", 0.7921, 0.2744, 0.9079], ["O", 0.5597, 0.1837, 0.7431], ["Ta", 0.5057, 0.4362, 0.7834], ["O", 0.2258, 0.1678, 0.84], ["O", 0.6904, 0.8454, 0.9635], ["O", 0.9864, 0.0284, 0.96], ["Ta", 0.6684, 0.1669, 0.9379], ["O", 0.8283, 0.2, 0.7584], ["O", 0.5394, 0.1123, 0.7965], ["Sc", 0.8385, 0.1074, 0.8729], ["O", 0.994, 0.9997, 0.6335], ["O", 0.625, 0.4297, 0.693], ["O", 0.1878, 0.3145, 0.6357], ["O", 0.3341, 0.0892, 0.6877], ["Sc", 0.7058, 0.2654, 0.7771], ["O", 0.5638, 0.5938, 0.9165], ["Sc", 0.4499, 0.2498, 0.7174], ["Ta", 0.6661, 0.2935, 0.8808], ["O", 0.297, 0.6246, 0.6344], ["O", 0.0615, 0.598, 0.8289], ["O", 0.0123, 0.4999, 0.6308], ["O", 0.3985, 0.793, 0.8266], ["O", 0.8403, 0.6975, 0.6362], ["O", 0.2248, 0.849, 0.9606], ["O", 0.6305, 0.9128, 0.8656], ["Ta", 0.765, 0.5318, 0.6648], ["O", 0.733, 0.8064, 0.8014], ["O", 0.2854, 0.1547, 0.9599], ["O", 0.6782, 0.3216, 0.9606], ["O", 0.0172, 0.835, 0.7367], ["O", 0.4689, 0.6229, 0.684], ["O", 0.4774, 0.5033, 0.6344], ["Ta", 0.5885, 0.7768, 0.8931], ["O", 0.2855, 0.3786, 0.9111], ["O", 0.0526, 0.9486, 0.6829], ["O", 0.7126, 0.6787, 0.7492], ["O", 0.2338, 0.7988, 0.684], ["Sc", 0.4308, 0.6238, 0.826], ["O", 0.8008, 0.968, 0.6787], ["Ta", 0.4181, 0.0102, 0.7623], ["O", 0.0434, 0.2643, 0.7979], ["Sc", 0.6212, 0.5187, 0.8615], ["O", 0.3112, 0.1109, 0.6331], ["O", 0.3266, 0.894, 0.909], ["O", 0.4724, 0.6071, 0.7827], ["Sc", 0.5559, 0.9973, 0.831], ["O", 0.3408, 0.6415, 0.9627], ["Sc", 0.6702, 0.5113, 0.9384], ["Ta", 0.8186, 0.9806, 0.9375], ["O", 0.5284, 0.1728, 0.9131], ["O", 0.3585, 0.9973, 0.849], ["O", 0.2084, 0.55, 0.6824], ["Sc", 0.2198, 0.8068, 0.8266], ["O", 0.7293, 0.4134, 0.8479], ["O", 0.4831, 0.2884, 0.8696], ["O", 0.4101, 0.6933, 0.9122], ["O", 0.9433, 0.5742, 0.6764], ["Sc", 0.1975, 0.9212, 0.7138], ["Ta", 0.8938, 0.8511, 0.828], ["Ta", 0.3122, 0.1216, 0.8666], ["O", 0.7535, 0.0673, 0.811], ["Sc", 0.5889, 0.5908, 0.7129], ["O", 0.8015, 0.9412, 0.755], ["Ta", 0.6027, 0.7898, 0.7664], ["Ta", 0.6644, 0.9793, 0.6533], ["O", 0.342, 0.8655, 0.7339], ["O", 0.5254, 0.9, 0.7728], ["O", 0.6992, 0.4022, 0.6352], ["O", 0.9979, 0.9951, 0.7889], ["O", 0.8206, 0.641, 0.9609], ["O", 0.5188, 0.93, 0.6814]]}, "structure_after_r2scan": {"lattice_angstrom": [[9.567, 5.524, 0.0], [-9.567, 5.524, 0.0], [0.0, 0.0, 47.164]], "sites_fractional": [["Ga", 0.0005, 0.497, 0.5924], ["Ga", 0.1688, 0.8278, 0.5943], ["Ga", 0.0001, 1.0, 0.594], ["Ga", 0.168, 0.3292, 0.5966], ["Ga", 0.329, 0.6607, 0.5954], ["Ga", 0.3318, 0.1592, 0.595], ["Ga", 0.4968, 0.4979, 0.5957], ["Ga", 0.6647, 0.8294, 0.593], ["Ga", 0.5026, 0.0002, 0.5922], ["Ga", 0.6709, 0.3414, 0.5969], ["Ga", 0.8361, 0.6697, 0.596], ["Ga", 0.8311, 0.1655, 0.5958], ["N", 0.1674, 0.6634, 0.5798], ["N", 0.3334, 0.9954, 0.5804], ["N", 0.1677, 0.1645, 0.5813], ["N", 0.3311, 0.4962, 0.5812], ["N", 0.4971, 0.8281, 0.5809], ["N", 0.4992, 0.3309, 0.5829], ["N", 0.6668, 0.6631, 0.5818], ["N", 0.8319, 0.9991, 0.5811], ["N", 0.669, 0.1736, 0.5817], ["N", 0.8353, 0.5039, 0.5813], ["N", 0.0028, 0.8332, 0.5819], ["N", 0.0001, 0.3271, 0.582], ["Ga", 0.1675, 0.6667, 0.5393], ["Ga", 0.3329, 0.9994, 0.5395], ["Ga", 0.1671, 0.1671, 0.5401], ["Ga", 0.3327, 0.4994, 0.5402], ["Ga", 0.4988, 0.8317, 0.5397], ["Ga", 0.5001, 0.333, 0.5408], ["Ga", 0.6667, 0.6656, 0.5401], ["Ga", 0.8334, 0.0005, 0.5399], ["Ga", 0.6678, 0.1689, 0.5402], ["Ga", 0.8331, 0.5007, 0.54], ["Ga", 0.0004, 0.833, 0.5402], ["Ga", 0.0005, 0.3318, 0.5403], ["N", 0.0, 0.5, 0.5263], ["N", 0.1667, 0.8333, 0.5263], ["N", 0.0, 0.0, 0.5263], ["N", 0.1667, 0.3333, 0.5263], ["N", 0.3333, 0.6667, 0.5263], ["N", 0.3333, 0.1667, 0.5263], ["N", 0.5, 0.5, 0.5263], ["N", 0.6667, 0.8333, 0.5263], ["N", 0.5, 0.0, 0.5263], ["N", 0.6667, 0.3333, 0.5263], ["N", 0.8333, 0.6667, 0.5263], ["N", 0.8333, 0.1667, 0.5263], ["Ga", 0.0, 0.5, 0.4848], ["Ga", 0.1667, 0.8333, 0.4848], ["Ga", 0.0, 0.0, 0.4848], ["Ga", 0.1667, 0.3333, 0.4848], ["Ga", 0.3333, 0.6667, 0.4848], ["Ga", 0.3333, 0.1667, 0.4848], ["Ga", 0.5, 0.5, 0.4848], ["Ga", 0.6667, 0.8333, 0.4848], ["Ga", 0.5, 0.0, 0.4848], ["Ga", 0.6667, 0.3333, 0.4848], ["Ga", 0.8333, 0.6667, 0.4848], ["Ga", 0.8333, 0.1667, 0.4848], ["N", 0.1667, 0.6667, 0.4712], ["N", 0.3333, 1.0, 0.4712], ["N", 0.1667, 0.1667, 0.4712], ["N", 0.3333, 0.5, 0.4712], ["N", 0.5, 0.8333, 0.4712], ["N", 0.5, 0.3333, 0.4712], ["N", 0.6667, 0.6667, 0.4712], ["N", 0.8333, 1.0, 0.4712], ["N", 0.6667, 0.1667, 0.4712], ["N", 0.8333, 0.5, 0.4712], ["N", 0.0, 0.8333, 0.4712], ["N", 1.0, 0.3333, 0.4712], ["Ga", 0.1667, 0.6667, 0.4297], ["Ga", 0.3333, 1.0, 0.4297], ["Ga", 0.1667, 0.1667, 0.4297], ["Ga", 0.3333, 0.5, 0.4297], ["Ga", 0.5, 0.8333, 0.4297], ["Ga", 0.5, 0.3333, 0.4297], ["Ga", 0.6667, 0.6667, 0.4297], ["Ga", 0.8333, 1.0, 0.4297], ["Ga", 0.6667, 0.1667, 0.4297], ["Ga", 0.8333, 0.5, 0.4297], ["Ga", 0.0, 0.8333, 0.4297], ["Ga", 1.0, 0.3333, 0.4297], ["N", 0.0, 0.5, 0.4161], ["N", 0.1667, 0.8333, 0.4161], ["N", 0.0, 0.0, 0.4161], ["N", 0.1667, 0.3333, 0.4161], ["N", 0.3333, 0.6667, 0.4161], ["N", 0.3333, 0.1667, 0.4161], ["N", 0.5, 0.5, 0.4161], ["N", 0.6667, 0.8333, 0.4161], ["N", 0.5, 0.0, 0.4161], ["N", 0.6667, 0.3333, 0.4161], ["N", 0.8333, 0.6667, 0.4161], ["N", 0.8333, 0.1667, 0.4161], ["Ga", 0.0, 0.5, 0.3746], ["Ga", 0.1667, 0.8333, 0.3746], ["Ga", 0.0, 0.0, 0.3746], ["Ga", 0.1667, 0.3333, 0.3746], ["Ga", 0.3333, 0.6667, 0.3746], ["Ga", 0.3333, 0.1667, 0.3746], ["Ga", 0.5, 0.5, 0.3746], ["Ga", 0.6667, 0.8333, 0.3746], ["Ga", 0.5, 0.0, 0.3746], ["Ga", 0.6667, 0.3333, 0.3746], ["Ga", 0.8333, 0.6667, 0.3746], ["Ga", 0.8333, 0.1667, 0.3746], ["N", 0.1667, 0.6667, 0.3611], ["N", 0.3333, 1.0, 0.3611], ["N", 0.1667, 0.1667, 0.3611], ["N", 0.3333, 0.5, 0.3611], ["N", 0.5, 0.8333, 0.3611], ["N", 0.5, 0.3333, 0.3611], ["N", 0.6667, 0.6667, 0.3611], ["N", 0.8333, 1.0, 0.3611], ["N", 0.6667, 0.1667, 0.3611], ["N", 0.8333, 0.5, 0.3611], ["N", 0.0, 0.8333, 0.3611], ["N", 1.0, 0.3333, 0.3611], ["H", 0.3333, 1.0, 0.3394], ["H", 0.1667, 0.1667, 0.3394], ["H", 0.3333, 0.5, 0.3394], ["H", 0.5, 0.8333, 0.3394], ["H", 0.6667, 0.6667, 0.3394], ["H", 0.6667, 0.1667, 0.3394], ["H", 0.8333, 0.5, 0.3394], ["H", 0.0, 0.8333, 0.3394], ["H", 1.0, 0.3333, 0.3394], ["Ga", 0.9993, 0.5017, 0.0064], ["Ga", 0.1711, 0.8396, 0.9972], ["Ga", 0.0003, 0.0054, 0.9988], ["Ga", 0.1725, 0.3385, 0.9984], ["Ga", 0.3336, 0.6634, 0.0012], ["Ga", 0.3273, 0.1695, 0.9979], ["Ga", 0.4998, 0.4994, 0.0017], ["Ga", 0.6668, 0.8338, 0.001], ["Ga", 0.4971, 0.0038, 0.9999], ["Ga", 0.6666, 0.333, 0.0001], ["Ga", 0.8336, 0.6703, 0.9984], ["Ga", 0.8307, 0.1638, 0.0006], ["N", 0.1672, 0.6695, 0.0132], ["N", 0.333, 0.0057, 0.0134], ["N", 0.164, 0.1704, 0.0136], ["N", 0.3344, 0.5001, 0.015], ["N", 0.4983, 0.8361, 0.0131], ["N", 0.4993, 0.3311, 0.0132], ["N", 0.6668, 0.6671, 0.0141], ["N", 0.8341, 0.0014, 0.0145], ["N", 0.6664, 0.1671, 0.0139], ["N", 0.8322, 0.5011, 0.0139], ["N", 0.0027, 0.8375, 0.0116], ["N", 0.0005, 0.3336, 0.0124], ["Ga", 0.1684, 0.6693, 0.0553], ["Ga", 0.3333, 0.0014, 0.0544], ["Ga", 0.1665, 0.1669, 0.0545], ["Ga", 0.3333, 0.4995, 0.0556], ["Ga", 0.5004, 0.8345, 0.0547], ["Ga", 0.4989, 0.3319, 0.0546], ["Ga", 0.6668, 0.6668, 0.055], ["Ga", 0.8341, 1.0, 0.0552], ["Ga", 0.6661, 0.1663, 0.055], ["Ga", 0.8314, 0.5003, 0.0556], ["Ga", 0.0008, 0.8344, 0.0537], ["Ga", 0.0006, 0.3316, 0.0551], ["N", 0.0, 0.5, 0.0686], ["N", 0.1667, 0.8333, 0.0686], ["N", 0.0, 0.0, 0.0686], ["N", 0.1667, 0.3333, 0.0686], ["N", 0.3333, 0.6667, 0.0686], ["N", 0.3333, 0.1667, 0.0686], ["N", 0.5, 0.5, 0.0686], ["N", 0.6667, 0.8333, 0.0686], ["N", 0.5, 0.0, 0.0686], ["N", 0.6667, 0.3333, 0.0686], ["N", 0.8333, 0.6667, 0.0686], ["N", 0.8333, 0.1667, 0.0686], ["Ga", 0.0, 0.5, 0.1101], ["Ga", 0.1667, 0.8333, 0.1101], ["Ga", 0.0, 0.0, 0.1101], ["Ga", 0.1667, 0.3333, 0.1101], ["Ga", 0.3333, 0.6667, 0.1101], ["Ga", 0.3333, 0.1667, 0.1101], ["Ga", 0.5, 0.5, 0.1101], ["Ga", 0.6667, 0.8333, 0.1101], ["Ga", 0.5, 0.0, 0.1101], ["Ga", 0.6667, 0.3333, 0.1101], ["Ga", 0.8333, 0.6667, 0.1101], ["Ga", 0.8333, 0.1667, 0.1101], ["N", 0.1667, 0.6667, 0.1237], ["N", 0.3333, 1.0, 0.1237], ["N", 0.1667, 0.1667, 0.1237], ["N", 0.3333, 0.5, 0.1237], ["N", 0.5, 0.8333, 0.1237], ["N", 0.5, 0.3333, 0.1237], ["N", 0.6667, 0.6667, 0.1237], ["N", 0.8333, 1.0, 0.1237], ["N", 0.6667, 0.1667, 0.1237], ["N", 0.8333, 0.5, 0.1237], ["N", 0.0, 0.8333, 0.1237], ["N", 1.0, 0.3333, 0.1237], ["Ga", 0.1667, 0.6667, 0.1652], ["Ga", 0.3333, 1.0, 0.1652], ["Ga", 0.1667, 0.1667, 0.1652], ["Ga", 0.3333, 0.5, 0.1652], ["Ga", 0.5, 0.8333, 0.1652], ["Ga", 0.5, 0.3333, 0.1652], ["Ga", 0.6667, 0.6667, 0.1652], ["Ga", 0.8333, 1.0, 0.1652], ["Ga", 0.6667, 0.1667, 0.1652], ["Ga", 0.8333, 0.5, 0.1652], ["Ga", 0.0, 0.8333, 0.1652], ["Ga", 1.0, 0.3333, 0.1652], ["N", 0.0, 0.5, 0.1788], ["N", 0.1667, 0.8333, 0.1788], ["N", 0.0, 0.0, 0.1788], ["N", 0.1667, 0.3333, 0.1788], ["N", 0.3333, 0.6667, 0.1788], ["N", 0.3333, 0.1667, 0.1788], ["N", 0.5, 0.5, 0.1788], ["N", 0.6667, 0.8333, 0.1788], ["N", 0.5, 0.0, 0.1788], ["N", 0.6667, 0.3333, 0.1788], ["N", 0.8333, 0.6667, 0.1788], ["N", 0.8333, 0.1667, 0.1788], ["Ga", 0.0, 0.5, 0.2203], ["Ga", 0.1667, 0.8333, 0.2203], ["Ga", 0.0, 0.0, 0.2203], ["Ga", 0.1667, 0.3333, 0.2203], ["Ga", 0.3333, 0.6667, 0.2203], ["Ga", 0.3333, 0.1667, 0.2203], ["Ga", 0.5, 0.5, 0.2203], ["Ga", 0.6667, 0.8333, 0.2203], ["Ga", 0.5, 0.0, 0.2203], ["Ga", 0.6667, 0.3333, 0.2203], ["Ga", 0.8333, 0.6667, 0.2203], ["Ga", 0.8333, 0.1667, 0.2203], ["N", 0.1667, 0.6667, 0.2338], ["N", 0.3333, 1.0, 0.2338], ["N", 0.1667, 0.1667, 0.2338], ["N", 0.3333, 0.5, 0.2338], ["N", 0.5, 0.8333, 0.2338], ["N", 0.5, 0.3333, 0.2338], ["N", 0.6667, 0.6667, 0.2338], ["N", 0.8333, 1.0, 0.2338], ["N", 0.6667, 0.1667, 0.2338], ["N", 0.8333, 0.5, 0.2338], ["N", 0.0, 0.8333, 0.2338], ["N", 1.0, 0.3333, 0.2338], ["H", 0.3333, 1.0, 0.2555], ["H", 0.1667, 0.1667, 0.2555], ["H", 0.3333, 0.5, 0.2555], ["H", 0.5, 0.8333, 0.2555], ["H", 0.6667, 0.6667, 0.2555], ["H", 0.6667, 0.1667, 0.2555], ["H", 0.8333, 0.5, 0.2555], ["H", 0.0, 0.8333, 0.2555], ["H", 1.0, 0.3333, 0.2555], ["O", 0.9693, 0.3049, 0.8561], ["Ta", 0.1317, 0.6301, 0.6571], ["Ta", 0.3813, 0.5286, 0.9361], ["O", 0.2669, 0.9335, 0.7901], ["Ta", 0.8888, 0.872, 0.6636], ["O", 0.5135, 0.9939, 0.631], ["O", 0.3031, 0.0808, 0.7432], ["O", 0.6752, 0.1589, 0.8603], ["O", 0.5271, 0.4977, 0.8227], ["O", 0.0909, 0.9027, 0.8323], ["O", 0.795, 0.1432, 0.6347], ["Sc", 0.2082, 0.0796, 0.8018], ["O", 0.2399, 0.4942, 0.8273], ["O", 0.3669, 0.2673, 0.7883], ["Ta", 0.8794, 0.1069, 0.784], ["Sc", 0.3603, 0.8183, 0.9386], ["Sc", 0.8578, 0.5455, 0.8167], ["O", 0.6785, 0.4345, 0.7853], ["O", 0.8874, 0.3929, 0.8013], ["Ta", 0.8958, 0.8226, 0.7629], ["O", 0.6587, 0.9979, 0.9193], ["O", 0.4907, 0.4826, 0.9627], ["O", 0.806, 0.1464, 0.9614], ["O", 0.7049, 0.4772, 0.8991], ["O", 0.8086, 0.6879, 0.8466], ["Sc", 0.201, 0.1517, 0.6601], ["O", 0.7683, 0.6984, 0.685], ["O", 0.223, 0.1, 0.9026], ["O", 0.7751, 0.8518, 0.9074], ["O", 0.4855, 0.4262, 0.7405], ["O", 0.9007, 0.9963, 0.8503], ["Ta", 0.0463, 0.4081, 0.8243], ["O", 0.9177, 0.7255, 0.7932], ["Sc", 0.3909, 0.755, 0.7028], ["O", 0.1988, 0.3653, 0.9602], ["O", 0.1876, 0.8036, 0.633], ["O", 0.3117, 0.3307, 0.6827], ["O", 0.9542, 0.1329, 0.9114], ["O", 0.6632, 0.8378, 0.6326], ["O", 0.534, 0.6503, 0.8641], ["Sc", 0.1514, 0.2055, 0.9318], ["O", 0.4968, 0.0199, 0.9598], ["Ta", 0.3361, 0.4837, 0.6595], ["Sc", 0.3192, 0.0403, 0.9327], ["Sc", 0.3553, 0.9709, 0.6565], ["O", 0.5315, 0.7403, 0.7296], ["O", 0.7929, 0.2826, 0.9085], ["O", 0.5643, 0.1857, 0.7433], ["Ta", 0.5127, 0.4429, 0.7832], ["O", 0.2318, 0.1758, 0.8399], ["O", 0.6906, 0.8488, 0.963], ["O", 0.9879, 0.0336, 0.9599], ["Ta", 0.6671, 0.1712, 0.9377], ["O", 0.8334, 0.2007, 0.7586], ["O", 0.5353, 0.1139, 0.7967], ["Sc", 0.8388, 0.1144, 0.8731], ["O", 0.9944, 0.9992, 0.6332], ["O", 0.6274, 0.4316, 0.6926], ["O", 0.1893, 0.3157, 0.6355], ["O", 0.3381, 0.0915, 0.6877], ["Sc", 0.7101, 0.2632, 0.7783], ["O", 0.5639, 0.6033, 0.9171], ["Sc", 0.4542, 0.2516, 0.7179], ["Ta", 0.669, 0.3023, 0.8809], ["O", 0.2988, 0.6271, 0.6343], ["O", 0.0632, 0.6036, 0.8287], ["O", 0.0142, 0.5015, 0.6306], ["O", 0.4005, 0.7989, 0.8256], ["O", 0.8406, 0.6986, 0.636], ["O", 0.2176, 0.8534, 0.96], ["O", 0.6307, 0.9174, 0.8652], ["Ta", 0.7673, 0.5329, 0.6646], ["O", 0.7426, 0.8249, 0.8011], ["O", 0.2883, 0.1631, 0.96], ["O", 0.6765, 0.3245, 0.9607], ["O", 0.0212, 0.8367, 0.7367], ["O", 0.4706, 0.6235, 0.6841], ["O", 0.4781, 0.5056, 0.6342], ["Ta", 0.5889, 0.7838, 0.8932], ["O", 0.2855, 0.3869, 0.9108], ["O", 0.057, 0.9515, 0.6829], ["O", 0.7167, 0.6828, 0.7498], ["O", 0.2357, 0.7996, 0.6839], ["Sc", 0.4338, 0.6306, 0.8257], ["O", 0.8038, 0.9694, 0.6782], ["Ta", 0.4208, 0.0134, 0.7625], ["O", 0.0416, 0.2647, 0.7989], ["Sc", 0.6228, 0.5256, 0.8612], ["O", 0.3116, 0.1114, 0.6329], ["O", 0.3255, 0.9037, 0.9081], ["O", 0.4803, 0.6158, 0.7823], ["Sc", 0.5544, 0.0032, 0.8318], ["O", 0.3378, 0.646, 0.9626], ["Sc", 0.6692, 0.5183, 0.9385], ["Ta", 0.8203, 0.9861, 0.9373], ["O", 0.5288, 0.178, 0.9131], ["O", 0.3618, 0.0034, 0.8482], ["O", 0.209, 0.549, 0.6819], ["Sc", 0.2213, 0.811, 0.8264], ["O", 0.7336, 0.4216, 0.8481], ["O", 0.4854, 0.291, 0.8689], ["O", 0.4079, 0.6989, 0.9118], ["O", 0.9455, 0.5747, 0.6763], ["Sc", 0.2018, 0.9238, 0.714], ["Ta", 0.8988, 0.8596, 0.8281], ["Ta", 0.3131, 0.1247, 0.8666], ["O", 0.7513, 0.0827, 0.8108], ["Sc", 0.5937, 0.5949, 0.7131], ["O", 0.8072, 0.9455, 0.7541], ["Ta", 0.6088, 0.797, 0.7658], ["Ta", 0.666, 0.9813, 0.6535], ["O", 0.3434, 0.8677, 0.7337], ["O", 0.5317, 0.9081, 0.7715], ["O", 0.7015, 0.404, 0.6348], ["O", 0.0041, 0.0011, 0.7886], ["O", 0.8212, 0.644, 0.961], ["O", 0.5196, 0.9312, 0.6813]]}, "definitions": "The barrier for holes is the channel's valence edge less the insulator's, and that for electrons is the insulator's conduction edge less the channel's. By our own rule, the glass's valence edge passes over one filled level for every 20 anions, which in oxides usually puts it 0.2 to 0.7 eV under the highest, and with nitrogen can put it further. Its conduction edge passes over up to as many empty levels that are spread over fewer than ten atoms.", "run_times": ["r²SCAN and HSE06 on the channel's crystal (4 atoms): 11 s on 16 vCPUs (Intel Xeon).", "melt, quench and vibrations of the glass with PET-MAD, 6 runs (102 atoms): 1,487 to 1,581 s each on 4 vCPUs (AMD EPYC).", "r²SCAN relaxation of the glass in the DFT code, 6 runs (102 atoms): 207 to 460 s each on 16 vCPUs (AMD EPYC).", "levels of the glass in the DFT code, once with HSE06 and twice with dielectric-dependent PBE0, 6 runs (102 atoms): 228 to 411 s each on 16 vCPUs (AMD EPYC).", "melt and quench of the insulator on the channel with PET-MAD, 10 runs (285 atoms): 631 to 4,311 s each on 16 vCPUs (AMD EPYC, Intel Xeon).", "r²SCAN relaxation of the stack in the DFT code, 10 runs (375 atoms): 412 to 736 s each on 16 vCPUs (AMD EPYC, Intel Xeon)."]}